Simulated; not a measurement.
{"formula": "Ti4NiN2", "space_group": "Cmcm", "property": "optical response and colour of a metal", "method": {"name": "r²SCAN", "program": "dft", "known_error": "In our tests on 21 metals, its reflectance near 633 nm missed the measured one by 4 percentage points in the median, but by 19 to 28 in copper, TiN and AuAl₂, and in an earlier test by 38 in VN."}, "notes": ["The spectrum is that of independent particles, without local fields or spin–orbit coupling. The free electrons' damping isn't calculated, but taken as 0.1 eV. The transitions between bands are smeared by 0.1 eV, and their lifetimes, which would smooth peaks and dips, are left out.", "A reflectance is a flat surface's at normal incidence, and the colour is that of its mirror reflection in daylight. They and ε are means over polarisations. The film is free-standing and has that mean ε, and the sunlight is AM1.5G. The sphere is far smaller than the wavelength, and a value for a range is a mean over photon energy.", "The lowest plasmon is taken as the first energy at which ε₁ rises through zero with an ε₂ under 2, or under 5 if that zero is sharp. The strongest peak of energy loss can lie far higher. Over 8 eV ε₁ often grazes zero, so the plasmon can be many eV wide, and another zero could have counted. Its energy hasn't been tested against measurement."], "structure": {"cell": {"a": 3.026, "b": 10.145, "c": 10.732}, "sites": [["Ti", "4a", 0, 0, 0], ["Ti", "4c", 0, 0.4263, 0.25], ["Ti", "8f", 0, 0.2644, 0.6092], ["Ni", "4c", 0, 0.1111, 0.25], ["N", "8f", 0, 0.3656, 0.0601]], "relaxed_in": "r²SCAN", "starting_structure": "a calculated one from the Alexandria database"}, "values": {"unscreened_plasma_energy_of_free_electrons_eV": 3.25, "least_unscreened_plasma_energy_over_polarisations_eV": 2.19, "polarisation_of_plasmon_and_onset": "along a", "lowest_plasmon_eV": 15.31, "interband_onset_eV": null, "reflectance_percent": {"450 nm": 47, "550 nm": 48, "633 nm": 52, "650 nm": 52}, "permittivity_at_633_nm": {"ε1": 1.7, "ε2": 20}, "interband_ε2": {"0.5 eV": 65, "0.75 eV": 43, "1 eV": 30, "1.25 eV": 24, "1.5 eV": 23, "2 eV": 19, "3 eV": 16, "5 eV": 8.6}, "colour_CIELAB": {"L*": 75, "a*": 3, "b*": 2, "C*": 3}, "sunlight_absorbed_by_an_opaque_piece_percent": 45, "daylight_through_a_10_nm_film_percent": 27, "width_of_hyperbolic_range_eV": 0.0, "absorption_of_a_small_sphere_in_water_um2_per_um3": {"400 to 700 nm": 14, "700 to 1350 nm": 5.2}, "mean_interband_ε2_from_800_to_2500_nm": 35}, "ground_state": {"method": "r²SCAN", "program": "dft", "energy_above_hull_meV_per_atom": 0, "magnetic_order": "none"}, "notes_on_the_results": {"notes": ["The free electrons' plasma energy is 3.25 eV (4.2 along a, 3.0 along b and 2.2 along c). The plasmon is given for light polarised along a, where the crystal conducts best. That polarisation's ε₁ first rises through zero at 2.02 eV, but with an ε₂ of 15 that is too damped to count as a plasmon. The lowest zero that is sharp, or has little loss, is the plasmon at 15.31 eV.", "For light polarised along a, the ε₂ of the transitions between bands is already over 1 at 0.3 eV, the lowest energy that is looked at, so no onset is given. A clear window, in which it stays under 1 just above the plasmon, is looked for only where the plasmon lies under 5 eV.", "At 633 nm, by axis, ε is −0.22 + 15i along a, 1.0 + 18i along b and 4.3 + 26i along c. Depending on the polarisation, it reflects 49% along a, 51% along b and 55% along c, a contrast of 6 points.", "The absorption of a small sphere of it in water has no strong, clear peak between 0.5 and 5 eV, but rises to 56 μm² per μm³ by 5 eV. The sphere's plasmon needs ε₁ near −3.5 and a small ε₂.", "From 3.47 eV to 5.22 eV, ε₁ is negative for one polarisation and positive for another, and that is the widest of several such stretches. But to count as hyperbolic it has to be larger in size than ε₂ in both, and no such range is 0.05 eV wide. Within that stretch it comes nearest at 4.56 eV, where ε is −2.5 + 10i along a, −0.27 + 10i along b and 1.1 + 9.5i along c."]}, "run_times": {"this_property": ["r²SCAN single point with independent-particle optics (14 atoms, 384 k-points, 192-point k-mesh for the optics, 183 bands, k·p interpolation between the k-points): 4.5 min on 4 vCPUs (AMD EPYC)."]}}